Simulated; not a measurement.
{"formula": "Ba2In5P5", "space_group": "Pnma", "property": "electric field gradients and quadrupole couplings", "method": {"name": "r²SCAN+rVV10", "program": "dft", "known_error": "In our tests on 74 crystals, 83 quadrupole couplings of various elements lay typically 10% from the measured ones, and within 25% four times in five, though small ones can be far off."}, "notes": ["The gradients are for atoms at rest. Vzz is the tensor's principal value of largest size. A coupling is the size of eQVzz/h, for the isotope's tabulated quadrupole moment Q (Stone, IAEA, INDC(NDS)-0833, 2021). A site's number counts its element's sites in the structure's order.", "Spin–orbit coupling is left out, which can move the gradients at and beside In. In our tests it moved some heavy elements' by next to nothing, and Bi's in Bi₂Se₃ by over half."], "caution": "Some of these results are doubtful; see the notes after them.", "values": {"sites": {"Ba1": {"Vzz_1e21_V_per_m2": 3.09, "asymmetry": 0.94, "isotope": "137Ba", "quadrupole_coupling_size_MHz": 17.7, "highest_NQR_line_MHz": 10.1}, "Ba2": {"Vzz_1e21_V_per_m2": 6.59, "asymmetry": 0.88, "isotope": "137Ba", "quadrupole_coupling_size_MHz": 37.6, "highest_NQR_line_MHz": 21.1}, "In1": {"Vzz_1e21_V_per_m2": -7.96, "asymmetry": 0.55, "Vzz_axis": "towards a neighbouring In", "isotope": "115In", "quadrupole_coupling_size_MHz": 149, "highest_NQR_line_MHz": 24.2}, "In2": {"Vzz_1e21_V_per_m2": -7.19, "asymmetry": 0.31, "Vzz_axis": "towards a neighbouring In", "isotope": "115In", "quadrupole_coupling_size_MHz": 134, "highest_NQR_line_MHz": 22.2}, "In3": {"Vzz_1e21_V_per_m2": 2.93, "asymmetry": 0.84, "Vzz_axis": "along b", "isotope": "115In", "quadrupole_coupling_size_MHz": 54.7, "highest_NQR_line_MHz": 8.57}, "In4": {"Vzz_1e21_V_per_m2": 11.7, "asymmetry": 0.92, "Vzz_axis": "towards a neighbouring P", "isotope": "115In", "quadrupole_coupling_size_MHz": 218, "highest_NQR_line_MHz": 33.7}, "In5": {"Vzz_1e21_V_per_m2": -12.7, "asymmetry": 0.84, "Vzz_axis": "towards a neighbouring In", "isotope": "115In", "quadrupole_coupling_size_MHz": 237, "highest_NQR_line_MHz": 37.2}, "P1": {"Vzz_1e21_V_per_m2": -1.87, "asymmetry": 0.76}, "P2": {"Vzz_1e21_V_per_m2": -3.18, "asymmetry": 0.56}, "P3": {"Vzz_1e21_V_per_m2": -1.81, "asymmetry": 0.2}, "P4": {"Vzz_1e21_V_per_m2": -2.89, "asymmetry": 0.02}, "P5": {"Vzz_1e21_V_per_m2": -4.35, "asymmetry": 0.35}}}, "structure": {"cell": {"a": 17.316, "b": 4.17, "c": 17.519}, "sites": [["Ba", "4c", 0.0196, 0.25, 0.1216], ["Ba", "4c", 0.0415, 0.25, 0.63], ["In", "4c", 0.1576, 0.25, 0.3102], ["In", "4c", 0.1717, 0.25, 0.9412], ["In", "4c", 0.2897, 0.25, 0.6258], ["In", "4c", 0.3134, 0.25, 0.2767], ["In", "4c", 0.3298, 0.25, 0.9725], ["P", "4c", 0.084, 0.25, 0.4412], ["P", "4c", 0.1046, 0.25, 0.8088], ["P", "4c", 0.3025, 0.25, 0.1249], ["P", "4c", 0.3849, 0.25, 0.5116], ["P", "4c", 0.3917, 0.25, 0.7353]], "relaxed_in": "r²SCAN+rVV10", "starting_structure": "a measured one from the Crystallography Open Database"}, "ground_state": {"method": "r²SCAN+rVV10", "program": "dft", "energy_above_hull_meV_per_atom": 0, "magnetic_order": "none"}, "notes_on_the_results": {"notes": ["By Löwdin's projections, In1's p orbital along the axis of Vzz holds 0.71 electrons, and the two across it 0.55 each on average; In4's p orbital along the axis of Vzz holds 0.51 electrons, and the two across it 0.63 each on average; In5's p orbital along the axis of Vzz holds 0.71 electrons, and the two across it 0.51 each on average. These counts move charge from anions to cations, so they compare only between sites with like neighbours, and to about 0.03 electron. In our tests an imbalance of under 0.2 electron followed the gradient poorly.", "Where the asymmetry is near 1, Vzz's sign and axis say little.", "The remaining notes are on the crystal's structure and ground state.", "At its size, the gap in r²SCAN+rVV10 is typically 20 to 40% too narrow, by our tests, and can be under half the real one."]}, "run_times": {"this_property": ["r²SCAN+rVV10 single point with electric field gradients (48 atoms, 40 k-points): 49 s on 16 vCPUs (AMD EPYC).", "r²SCAN+rVV10 single point (48 atoms, 40 k-points): 79 s on 16 vCPUs (AMD EPYC).", "Together these used 34 vCPU-minutes."]}}